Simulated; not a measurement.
{"formula": "CrMoO4F", "space_group": "P4/nmm", "property": "band gap and magnetic moments under pressure", "method": {"name": "r²SCAN+U (U = 1 eV on Cr and 2.7 eV on Mo), from cells of slightly less and more volume with the shape and atoms relaxed, at 0 K", "program": "dft", "known_error": "In our tests of r²SCAN on nine mostly stiff crystals without moments, the gap's dE/d ln V was on average 1.0 eV from the measured one and its dE/dP 7 meV per GPa, though a soft crystal's error per GPa can be many times that, and those tests say nothing of a magnet's slopes."}, "notes": ["The remaining notes are on the crystal's structure and ground state.", "In our tests on oxides, the gap in r²SCAN with a U missed measured ones by 0.5 eV on average, and was about as often too wide as too narrow.", "r²SCAN+U can choose the wrong magnetic order, or give one to a crystal that really has none."], "caution": "Some of these results are doubtful; see the notes after them.", "values": {"gap_slope_with_pressure_meV_per_GPa": null, "gap_slope_with_log_volume_eV": null, "least_direct_gap_slope_with_log_volume_eV": null, "log_moment_slope_with_log_volume": 0.15, "hydrostatic_bulk_modulus_GPa": 108}, "structure": {"origin_choice": 2, "cell": {"a": 6.824, "c": 3.941}, "sites": [["Cr", "2c", 0.25, 0.25, 0.252], ["Mo", "2a", 0.75, 0.25, 0], ["O", "8i", 0.25, 0.5352, 0.2492], ["F", "2c", 0.25, 0.25, 0.7513]], "relaxed_in": "r²SCAN+U (U = 1 eV on Cr and 2.7 eV on Mo)", "starting_structure": "a calculated one from the Open Quantum Materials Database"}, "ground_state": {"method": "r²SCAN+U", "program": "dft", "energy_above_hull_meV_per_atom": 21, "band_gap_eV": 2.56, "magnetic_order": "antiferromagnetic"}, "notes_on_the_results": {"notes": ["With 2% less and more volume (steps of 0.02 in ln V), and the shape and atoms relaxed, in the same magnetic order, the pressure changes by +2.28 and −2.06 GPa, which is a bulk modulus of 108 GPa. Each 1% of volume changes a by 0.26% and c by 0.47%.", "The r²SCAN+U gap changes by +10 meV when squeezed and by −20 meV when stretched. Those make no single slope. The squeezed side alone gives a dE/d ln V of −0.50 eV and the stretched side −1.02, and neither counts as a result.", "The least direct gap changes by +1 meV when squeezed and by −10 meV when stretched. Those make no single slope. The squeezed side alone gives a dE/d ln V of −0.06 eV and the stretched side −0.49, and neither counts as a result.", "The integral of the spin density's size, which is 0.44 μB per atom, changes by −0.30% when squeezed and by +0.30% when stretched, so d ln m/d ln V is 0.15.", "Its elastic constants didn't settle whether the structure is mechanically stable, and these results are for it with its symmetry kept."]}, "run_times": {"this_property": ["r²SCAN+U relaxation in a fixed cell, 6 runs (28 atoms, 96 k-points, spin-polarised): from 27 s (2 steps) to 57 s (4 steps) on 16 vCPUs (AMD EPYC), summing to 4.1 min.", "r²SCAN+U single point with band energies, 3 runs (28 atoms, 96 k-points, bands at 40 k-points, spin-polarised): 27 to 32 s each on 16 vCPUs (AMD EPYC), summing to 91 s.", "Together these used 90 vCPU-minutes."]}}